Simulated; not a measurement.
{"formula": "Sr2SnO2Se2", "space_group": "C2/m", "property": "elastic stiffness", "method": {"name": "r²SCAN, from the stresses under strains of about 1% with the atoms relaxed, at 0 K", "program": "dft", "known_error": "In our tests of r²SCAN on semiconductors and insulators without moments, the bulk modulus was typically 6% from the measured one (167 crystals), and the shear modulus 4%, mostly too high (57)."}, "notes": ["The constants are the independent ones, in Voigt's notation, with x along a and y in the plane of a and b.", "The first three moduli are a polycrystal's, as Hill's means of Reuss's and Voigt's bounds, and they give the sound speeds and the Debye temperature. The hydrostatic bulk modulus is a single crystal's, in the limit of zero pressure. The minimum conductivity is Cahill's estimate of what vibrations alone would carry in the same solid fully disordered, at high temperature, and isn't the crystal's.", "An elastically stable crystal can still have unstable vibrations.", "The values leave out spin–orbit coupling.", "The remaining notes are on the crystal's structure and ground state.", "The gap in r²SCAN is typically 20 to 30% too narrow, by our tests."], "values": {"bulk_modulus_GPa": 56.9, "shear_modulus_GPa": 28.6, "young_modulus_GPa": 73.4, "poisson_ratio": 0.29, "elastically_stable": true, "elastic_constants_GPa": {"C11": 117, "C12": 32.5, "C13": 38.1, "C22": 115, "C23": 30.1, "C33": 84.6, "C44": 18.0, "C55": 36.8, "C66": 26.1, "C15": -6.3, "C25": 4.9, "C35": -4.2, "C46": 6.2}, "density_g_per_cm3": 5.33, "hydrostatic_bulk_modulus_GPa": 56.3, "bulk_modulus_bounds_GPa": [56.3, 57.6], "shear_modulus_bounds_GPa": [26.5, 30.6], "universal_anisotropy_index": 0.8, "bulk_over_shear_modulus": 1.99, "young_moduli_along_x_y_z_GPa": [95.7, 99.6, 68.3], "linear_compressibilities_along_x_y_z_per_TPa": [4.54, 5.28, 7.95], "longitudinal_sound_speed_km_per_s": 4.22, "transverse_sound_speed_km_per_s": 2.31, "mean_sound_speed_km_per_s": 2.58, "debye_temperature_K": 276, "minimum_lattice_thermal_conductivity_W_per_m_K": 0.64}, "structure": {"cell": {"a": 12.192, "b": 3.949, "c": 7.311, "beta": 121.05}, "sites": [["Sr", "4i", 0.1924, 0, 0.7427], ["Sn", "2a", 0, 0, 0], ["O", "4i", 0.1818, 0, 0.0746], ["Se", "4i", 0.4458, 0, 0.6969]], "relaxed_in": "r²SCAN", "starting_structure": "a calculated one from the Alexandria database"}, "ground_state": {"method": "r²SCAN", "program": "dft", "energy_above_hull_meV_per_atom": 62, "magnetic_order": "none"}, "run_times": {"this_property": ["r²SCAN relaxation in a fixed cell for the elastic constants, 6 runs (7 atoms, 135 k-points): from 9 s to 13 s (both of those: 5 steps) on 16 vCPUs (AMD EPYC), summing to 67 s.", "r²SCAN relaxation in a fixed cell for the elastic constants, 3 runs (7 atoms, 135 k-points): from 14 s (2 steps) to 20 s (5 steps) on 4 vCPUs (AMD EPYC), summing to 54 s.", "Together these used 21 vCPU-minutes."]}}